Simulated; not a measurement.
{"formula": "Rb2CaP2O6", "space_group": "R-3m", "property": "lattice thermal conductivity", "of": {"temperature_K": 600}, "method": {"name": "the phonons' Boltzmann equation with three-phonon, four-phonon and isotope scattering, and wave-like tunnelling between branches, on forces from r²SCAN", "program": "The DFT code, phono3py 4.13 and FourPhonon 1.3, with our own scripts for the force constants", "known_error": "In our test of r²SCAN near 300 K on 7 crystals with such strongly damped phonons, it was typically a factor of 1.4 from the measured value, and mostly too low."}, "notes": ["The crystal is taken as perfectly ordered, and any mixing of its elements on one kind of site, as in a solid solution, would usually lower the conductivity, and greatly if their masses differ widely.", "The conductivity is a mean over directions, for the perfect lattice as it is at 0 K, whether or not that survives to this temperature.", "The force constants were fitted to the forces in 92 randomly displaced supercells, with Born charges found by perturbation theory with r²SCAN.", "The strongest bonds set the cubic forces' share, which says little of a loosely held atom.", "The carriers' medians are weighted by the heat that each mode carries, and that of the free path needn't be the product of the other two. These medians follow whichever modes still carry the heat, so more scattering can raise them.", "Branches are counted from the lowest at each wavevector.", "The phonons' mesh has 729 wavevectors, and a listed mode's share of the heat is that of all its equivalent wavevectors together. The modes nearest Γ also stand for the longer waves that the mesh misses, so their shares, and those of the lowest frequencies, depend on the mesh. The four-phonon rates are sampled at random, so the lifetime and share of a mode that is scattered mostly that way can be far off.", "Tunnelling between branches is in the conductivity, and is left out of the shares of the heat and of the medians.", "Wavevectors q are in the reciprocal axes of the conventional cell.", "The remaining notes are on the crystal's structure and ground state.", "The gap in r²SCAN is typically 20 to 30% too narrow, by our tests."], "caution": "Some of these results are doubtful; see the notes after them.", "structure": {"cell": {"a": 5.883, "c": 17.136}, "sites": [["Rb", "6c", 0, 0, 0.2281], ["Ca", "3a", 0, 0, 0], ["P", "6c", 0, 0, 0.4362], ["O", "18h", 0.1445, 0.8555, 0.5889]], "relaxed_in": "r²SCAN", "starting_structure": "a calculated one from the Alexandria database"}, "values": {"conductivity_W_per_m_K": 1.3, "conductivity_by_axis_W_per_m_K": {"a": 1.3, "b": 1.3, "c": 1.1}, "isotopically_pure_conductivity_W_per_m_K": 1.3, "conductivity_in_100_nm_grains_W_per_m_K": 1.2, "conductivity_by_axis_within_one_100_nm_grain_W_per_m_K": {"a": 1.2, "b": 1.2, "c": 1.1}, "frequency_below_which_heat_is_carried_in_100_nm_grains_cm-1": {"50%": 89, "90%": 515}, "percent_of_heat_by_the_lowest_three_branches_in_100_nm_grains": 37, "lattice_thermal_diffusivity_mm2_per_s": 0.53, "isochoric_heat_capacity_MJ_per_m3_K": 2.38, "heat_carriers": {"median_free_path_nm": 2.2, "median_speed_km_per_s": 2.4, "median_lifetime_ps": 1.1, "percent_of_heat_capacity_that_carries_half_the_heat": 3.0}, "frequency_below_which_heat_is_carried_cm-1": {"50%": 84, "90%": 502}, "percent_of_heat_by_frequency_cm-1": {"0 to 100": 60, "100 to 200": 14, "200 to 300": 12, "300 to 400": 2, "400 to 500": 1, "500 to 600": 6, "over 600": 4}, "percent_of_heat_by_branch": {"1": 11, "2": 15, "3": 16, "4": 5, "5": 6, "6": 8, "7 to 33": 40}, "modes_that_carry_the_most_heat": [{"branch": 3, "at": "q = (1/9, 0, 0)", "equivalent_wavevectors": 6, "frequency_cm-1": 44, "speed_km_per_s": 5.6, "lifetime_ps": 4.9, "percent_of_heat": 6.2}, {"branch": 2, "at": "q = (1/9, 0, 0)", "equivalent_wavevectors": 6, "frequency_cm-1": 26, "speed_km_per_s": 3.6, "lifetime_ps": 8.4, "percent_of_heat": 4.3}, {"branch": 3, "at": "q = (0, 0, 1/3)", "equivalent_wavevectors": 2, "frequency_cm-1": 34, "speed_km_per_s": 4.8, "lifetime_ps": 7.1, "percent_of_heat": 2.1}, {"branch": 1, "at": "q = (1/9, 0, 0)", "equivalent_wavevectors": 6, "frequency_cm-1": 21, "speed_km_per_s": 3.0, "lifetime_ps": 5.6, "percent_of_heat": 2.1}, {"branch": 3, "at": "q = (0, 1/9, 1/3)", "equivalent_wavevectors": 6, "frequency_cm-1": 54, "speed_km_per_s": 4.6, "lifetime_ps": 2.7, "percent_of_heat": 1.9}, {"branch": 2, "at": "q = (0, 1/9, 1/3)", "equivalent_wavevectors": 6, "frequency_cm-1": 29, "speed_km_per_s": 2.8, "lifetime_ps": 6.3, "percent_of_heat": 1.8}, {"branch": 1, "at": "q = (1/9, 0, 1/3)", "equivalent_wavevectors": 6, "frequency_cm-1": 31, "speed_km_per_s": 2.8, "lifetime_ps": 6.3, "percent_of_heat": 1.7}, {"branch": 3, "at": "q = (1/9, 0, 1/3)", "equivalent_wavevectors": 6, "frequency_cm-1": 50, "speed_km_per_s": 4.5, "lifetime_ps": 2.4, "percent_of_heat": 1.7}], "heat_capacity_weighted_anharmonic_linewidth_percent_of_frequency": 6.5, "that_linewidth_without_four_phonon_scattering_percent": 3.6, "cubic_forces_at_classical_thermal_displacements_percent_of_harmonic": 21, "four_phonon_percent_of_heat_carrying_phonons_scattering": 35, "tunnelling_percent_of_conductivity": 27}, "ground_state": {"method": "r²SCAN", "program": "dft", "energy_above_hull_meV_per_atom": 0, "magnetic_order": "none"}, "notes_on_the_results": {"notes": ["The conductivity would be 55% higher without four-phonon scattering, and 1% lower in the relaxation-time approximation.", "Our own correction for the longest sound waves, which phono3py's mesh samples poorly, gives 8% of the conductivity.", "The grains' walls are taken to scatter every phonon. The conductivity in grains includes 0.34 W/(m K) of tunnelling, which was calculated again with the walls' scattering added to the modes' widths. The values by axis within one grain include tunnelling.", "Tunnelling isn't calculated again for the mean values without four-phonon scattering and with one isotope of each element, but is held at 0.34 W/(m K).", "By the fitted force constants, the lowest optical mode at Γ is 55 cm⁻¹, with 54% of its kinetic energy on O and 36% on Rb; and the lowest mode of the waves that double the cell, at q = (1/2, 0, 1/2), is 55 cm⁻¹, moving the atoms mostly along c, with 98% of its kinetic energy on Rb. A mode can be low because its atoms are heavy, so these shares needn't show which atom is held most loosely.", "At 600 K its phonons are strongly damped. Heat then also shifts their frequencies, which is left out, and can change the value by a third or more.", "A separate calculation of its harmonic spectrum, by frozen waves, found no imaginary mode at its own wavevectors."]}, "run_times": {"this_property": ["Drawing of randomly displaced supercells: 2 s on 4 vCPUs (Intel Xeon).", "r²SCAN single point, 54 runs: from 12 s (33 atoms, 2×2×2 k-mesh) to 49 s (44 atoms, 2×2×2 k-mesh) on 4 vCPUs (Intel Xeon), summing to 21 min.", "r²SCAN single point, 42 runs (55 atoms): from 4 s to 39 s (both of those: 6 k-points) on 16 vCPUs, summing to 6.8 min.", "r²SCAN DFPT permittivity and Born charges with their ground state (11 atoms, 4×4×4 k-mesh, further k-points of its own for the field's response): 12 s on 16 vCPUs (Intel Xeon).", "phono3py and FourPhonon, phonon Boltzmann transport with three-phonon scattering and randomly sampled four-phonon processes, after a fit of force constants to given forces (11 atoms, 729 three-phonon q-points): 3.1 min on 16 vCPUs (Intel Xeon).", "Together these used 4.1 vCPU-hours."]}}